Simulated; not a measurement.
{"formula": "CuAu2Zn", "space_group": "I-4m2", "property": "orbital make-up of the electronic states", "method": {"name": "r²SCAN, with Löwdin's projections of the states", "program": "our DFT code", "known_error": "In our tests on 61 crystals, our DFT code and VASP agreed within 0.05 eV on a centre and 1 point on a share nine times in ten, but another choice of orbitals often changes a share by 10 to 60% of itself, and typically moves a centre by 0.1 eV, or by 0.3 for an early metal's d and 0.7 for a metal's p."}, "notes": ["Our DFT code projects the states on free atoms' orbitals, made orthogonal by Löwdin's method, and our own script averages over energy, so counts and shares are approximate.", "A shell's centre is the mean energy of the middle 80% of its filled states, over all its element's atoms, and its marks are the means around their 10% and 90% points. Its count includes its share of the bonds, so a formally empty shell has one too.", "In our tests against measurement (in arXiv:1505.05245 and arXiv:2007.11150), r²SCAN put the d states of Zn and Cd 1.6 to 3.2 eV too high.", "Energies are from the Fermi level, and states are counted down to −12 eV, or −17 for Zn 3d. A shell may have gaps between its marks, so its centre is a mean and needn't be a level. Weight in a distant band can pull a mark far out, and the centre too.", "Densities of states are of both spins, and are converged to about 5%, except beside narrow peaks and in dips. Those at the Fermi level are averaged over about 0.1 eV, so beside a steep edge they take in its tail.", "These states are calculated without spin–orbit coupling, which would split Au 5d."], "caution": "Some of these results are doubtful; see the notes after them.", "values": {"filled_shells": {"Cu 3d": {"electrons_per_atom": 9.8, "centre_eV": -2.65, "lower_mark_eV": -4.3, "upper_mark_eV": -2.0}, "Au 5d": {"electrons_per_atom": 9.8, "centre_eV": -4.96, "lower_mark_eV": -6.8, "upper_mark_eV": -2.9}, "Zn 3d": {"electrons_per_atom": 10.0, "centre_eV": -7.76, "lower_mark_eV": -8.1, "upper_mark_eV": -6.7}}, "states_at_the_fermi_level_per_eV_per_atom": 0.28, "mean_states_per_eV_per_atom_in_ranges_from_the_fermi_level": {"−1.5 to 0 eV": 0.29, "−0.3 to 0 eV": 0.29, "0 to 0.3 eV": 0.29, "0 to 1.5 eV": 0.24}, "shares_at_the_fermi_level_percent": {"Au 5d": 12, "Cu 3d": 10, "Zn 3d": 1, "the rest": 77}, "states_at_the_fermi_level_per_eV_per_atom_of_its_element": {"Cu 3d": 0.11, "Au 5d": 0.068, "Zn 3d": 0.006}}, "structure": {"cell": {"a": 3.828, "c": 8.263}, "sites": [["Cu", "2a", 0, 0, 0], ["Au", "2b", 0, 0, 0.5], ["Au", "2c", 0, 0.5, 0.25], ["Zn", "2d", 0, 0.5, 0.75]], "relaxed_in": "r²SCAN", "starting_structure": "a calculated one from the Alexandria database"}, "ground_state": {"method": "r²SCAN", "program": "our DFT code", "energy_above_hull_meV_per_atom": 16, "magnetic_order": "none"}, "notes_on_the_results": {"notes": ["Within 1.5 eV of the Fermi level the density of states, per eV and atom and averaged over about 0.1 eV, is highest (0.38) at the lower end of that range. Within 1.5 eV of the Fermi level it is lowest (0.15) at the upper end of that range.", "The rest of the states lies in shells that aren't named, such as most elements' outer s, or in no orbital, as between the atoms. At the Fermi level it is so large that the named shells are a poor description. Most metals' empty p shells aren't projected on, so their neighbours' counts and shares take in part of that weight.", "The remaining notes are on the crystal's structure and ground state.", "The crystal's relaxation began in space group Imm2 with 4 atoms in the primitive cell, and ended within 0.03 Å of the higher symmetry of space group I-4m2.", "The crystal lies 16 meV per atom above another structure of this formula, one from the Materials Project in space group Fm-3m."]}, "run_times": {"this_property": ["Our DFT code, r²SCAN single point with density of states (4 atoms, 10×10×10 k-mesh, 19×19×19 k-mesh for the density of states): 26 s on 16 vCPUs (Intel Xeon)."]}}